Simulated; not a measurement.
{"formula": "K3WF7", "space_group": "Cm", "property": "effective masses", "method": {"name": "r²SCAN+U without spin–orbit coupling or phonons, as the bare bands' conductivity masses, averaged over each edge's carriers at 300 K", "program": "The DFT code and BoltzTraP2 26.3.1"}, "notes": ["A carrier's mass is the harmonic mean over directions.", "The distance to the next band is the least at one k-point, among the states within 0.1 eV of the edge.", "A density-of-states mass is that of one band with both spins which would hold as many carriers.", "Spin–orbit coupling on its heavy atoms can change the masses markedly.", "The moments are held in their order, which a real crystal may have lost at 300 K. Another order, even of nearly the same energy, can halve or double a heavy mass.", "Values are capped at 50 mₑ. A heavier mass is only rough, and the interpolation's noise can make it far too light.", "These masses can depend strongly on the U, and with the same U two codes differed by a quarter in one of our tests. Real carriers in such a crystal may hop as small polarons, which are left out.", "Coordinates of k are in the reciprocal axes of the conventional cell.", "The remaining notes are on the crystal's structure and ground state.", "The gap in r²SCAN+U may be too narrow, but a U on Mo or W can also open a gap in a crystal that is really a metal.", "The magnetic orders were compared without spin–orbit coupling, which is strong on W, and can change which is lowest.", "r²SCAN+U can choose the wrong magnetic order, or give one to a crystal that really has none."], "caution": "Some of these results are doubtful; see the notes after them.", "structure": {"cell": {"a": 8.725, "b": 8.435, "c": 6.494, "beta": 128.79}, "sites": [["K", "2a", 0, 0, 0], ["K", "4b", 0.0008, 0.2663, 0.4492], ["W", "2a", 0.4608, 0, 0.9032], ["F", "2a", 0.1906, 0, 0.526], ["F", "2a", 0.3105, 0, 0.0497], ["F", "2a", 0.6285, 0, 0.782], ["F", "4b", 0.1512, 0.3556, 0.2094], ["F", "4b", 0.3935, 0.2264, 0.7639]], "relaxed_in": "r²SCAN+U (U = 3 eV on W)", "starting_structure": "a calculated one from the Alexandria database"}, "values": {"electron_mass_mₑ": 0.66, "electron_masses_by_direction_mₑ": {"at 6° from [10−1]": 0.59, "at 15° from [101]": 0.67, "along b": 0.74}, "electron_density_of_states_mass_mₑ": 0.41, "effective_density_of_conduction_states_at_300_K_per_cm3": 6.5e+18, "conduction_bottom_at": "Γ", "distance_to_the_next_conduction_band_of_its_spin_eV": 0.27, "distance_to_the_conduction_bottom_of_the_other_spin_eV": 0.18, "hole_mass_mₑ": "over 50", "hole_masses_by_direction_mₑ": {"at 10° from a": 36, "along b": 44, "at 10° from the normal to the ab plane": "over 50"}, "hole_density_of_states_mass_mₑ": 18, "effective_density_of_valence_states_at_300_K_per_cm3": 1.8e+21, "valence_top_at": "zone-boundary point k = (0, 1, 0)", "distance_to_the_next_valence_band_of_its_spin_eV": 0.0, "distance_to_the_valence_top_of_the_other_spin_eV": 2.72}, "ground_state": {"method": "r²SCAN+U", "program": "dft", "energy_above_hull_meV_per_atom": 0, "magnetic_order": "ferromagnetic", "kind_of_order_is_decided_in_this_method": false}, "notes_on_the_results": {"notes": ["Holes, whose edge lies at the zone-boundary point k = (0, 1, 0): 36.0 mₑ at 10° from a, 44.4 along b and 110 at 10° from the normal to the ab plane, with a harmonic mean of 50. Their density-of-states mass, that of one band with both spins which would hold as many carriers as all their valleys do, is 17.5 mₑ. At the edge's own wavevector, the next band of its spin lies 0.13 eV lower. Among the states within 0.1 eV of the edge, that vertical distance falls to zero. The other spin's edge lies about 2.72 eV lower.", "The remaining notes are on the crystal's structure and ground state.", "The lowest calculated mixture of competing phases rests on the fitted energy of W, with which that metal's compounds are usually off by 0.1 eV for each of its atoms, and seldom by over 0.3. Alloys and other metal-rich compounds of W are left out in r²SCAN+U, and one of them might lower the mixture.", "The magnetic order is undecided, since the lowest states are too close to rank with confidence.", "The gap depends on the order: in r²SCAN+U and on the same k-points, another state, with opposed spins and no net moment, has a gap that is 0.10 eV wider."], "on_the_method": {"known_error": "We have no test on magnets or on bands as narrow as its holes', whose masses depend strongly on the functional and the U, and whose real carriers often hop as small polarons."}}, "run_times": {"this_property": ["r²SCAN+U single point with band energies, 5 runs (11 atoms, 6×6×6 k-mesh, spin-polarised): from 14 s (bands at 86 k-points) to 56 s (bands at 320 k-points) on 16 vCPUs, summing to 3.3 min.", "BoltzTraP2, band interpolation and Boltzmann transport (11 atoms, 5 bands, 232 irreducible k-points): 8 s on 4 vCPUs (AMD EPYC).", "Together these used 53 vCPU-minutes."]}}